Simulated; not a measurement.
{"formula": "Fe2ZrAl", "space_group": "Fm-3m", "property": "magnetic ground state among collinear orders", "method": {"name": "r²SCAN", "program": "dft", "known_error": "On metals of V to Ni other than oxides and halides in our tests, it told rightly whether a magnet has a net moment or is an antiferromagnet in 82 of 96, made strong magnets' net moments 14% too large on average, and gave moments to 13 of 22 that have no magnetic order. Its competing phases and elements may have used any of our builds. Put on one zero, their energies agreed within 0.13 meV per atom in nine of ten, but about one magnetic run in fifty ended in another state."}, "notes": ["The moments are spins alone, and a site's is that within a sphere whose radius is about 0.4 of its atom's shortest bond.", "r²SCAN puts the magnetic metals Cr, Fe and Co too low in energy beside many of their compounds, so one that has been made can seem unstable, most of all where that element is among its competing phases.", "Plain r²SCAN's moments in the antiferromagnetic metals that we tested were about right where the measured ones are large, but 1 to 2 μB too high where those are about 2 μB or less. Plain r²SCAN also gives moments, small or large, to many metals that have no magnetic order."], "caution": "Some of these results are doubtful; see the notes after them.", "structure": {"cell": {"a": 6.183}, "sites": [["Fe", "8c", 0.25, 0.25, 0.25], ["Zr", "4a", 0, 0, 0], ["Al", "4b", 0.5, 0.5, 0.5]], "relaxed_in": "r²SCAN", "starting_structure": "a calculated one from the Open Quantum Materials Database"}, "values": {"magnetic_order": "antiferromagnetic", "kind_of_order_is_decided_in_this_method": true, "net_moment_μB_per_formula_unit": 0.0, "site_moments_μB": {"Fe": [2.34, -2.34]}, "list_of_orders": [{"order": "the ground state's order (spins opposed in 1/3 of the Fe–Fe pairs at 3.11 Å)", "energy_meV_per_magnetic_atom": -15.7}, {"order": "parallel spins", "energy_meV_per_magnetic_atom": 0}, {"order": "spins opposed in 2/3 of the Fe–Fe pairs at 3.11 Å", "energy_meV_per_magnetic_atom": 40}, {"order": "spins opposed in half of the Fe–Fe pairs at 3.11 Å", "energy_meV_per_magnetic_atom": 41}, {"order": "spins opposed in all of the Fe–Fe pairs at 3.11 Å (1.5 μB on Fe)", "energy_meV_per_magnetic_atom": 168}]}, "ground_state": {"method": "r²SCAN", "program": "dft", "energy_above_hull_meV_per_atom": 170}, "notes_on_the_results": {"notes": ["By their coarse meshes of k-points, the list's energies can be several meV off.", "Spins are opposed in 1/3 of the Fe–Fe pairs at 3.09 Å and in 2/3 at 4.37 Å. The spins form alternating (100) layers, 3.1 Å apart.", "This is the lowest state found from eight collinear starts. The list's distances and energies, per Fe, are from rougher runs with fewer k-points, on the structure relaxed from parallel spins. With the two compared states relaxed and with the full k-points, this state lies 26 meV per Fe below parallel spins. The list leaves out further states, from +118 up.", "In its magnetic order, a distortion strains the crystal by up to 1.7%, which is averaged out in the structure that is given."]}}